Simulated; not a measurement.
{"formula": "HfNi15Sb4", "space_group": "P4/mmm", "property": "magnetic ground state among collinear orders", "method": {"name": "r²SCAN", "program": "dft", "known_error": "On metals of V to Ni other than oxides and halides in our tests, it told rightly whether a magnet has a net moment or is an antiferromagnet in 82 of 96, made strong magnets' net moments 14% too large on average, and gave moments to 13 of 22 that have no magnetic order. Its competing phases and elements may have used any of our builds. Put on one zero, their energies agreed within 0.13 meV per atom in nine of ten, but about one magnetic run in fifty ended in another state."}, "notes": ["The moments are spins alone, and a site's is that within a sphere whose radius is about 0.4 of its atom's shortest bond.", "A label such as Ni2 counts that element's sites, in the structure's order.", "The polarisation is averaged over about 0.1 eV.", "Moments that are too large can reverse the polarisation's sign, as they do in iron.", "The values leave out spin–orbit coupling.", "In our tests r²SCAN made most magnetic metals' net moments too large, a few by over half. A weak moment can be several times too large, and even a large one may not be real."], "caution": "Some of these results are doubtful; see the notes after them.", "structure": {"cell": {"a": 3.696, "c": 18.425}, "sites": [["Hf", "1a", 0, 0, 0], ["Ni", "1c", 0.5, 0.5, 0], ["Ni", "2e", 0, 0.5, 0.5], ["Ni", "2h", 0.5, 0.5, 0.2005], ["Ni", "2h", 0.5, 0.5, 0.3996], ["Ni", "4i", 0, 0.5, 0.1001], ["Ni", "4i", 0, 0.5, 0.2997], ["Sb", "2g", 0, 0, 0.2], ["Sb", "2g", 0, 0, 0.4]], "relaxed_in": "r²SCAN", "starting_structure": "a calculated one from the Alexandria database"}, "values": {"magnetic_order": "ferromagnetic", "kind_of_order_is_decided_in_this_method": false, "net_moment_μB_per_formula_unit": 0.95, "magnetisation_T": 0.044, "site_moments_μB": {"Ni2": 0.13, "Ni3": 0.05, "Ni4": 0.08, "Ni6": 0.1}, "spin_polarisation_at_fermi_level_percent": 16, "list_of_orders": [{"order": "parallel spins", "energy_meV_per_magnetic_atom": 0}, {"order": "no moments", "energy_meV_per_magnetic_atom": 0.4}]}, "ground_state": {"method": "r²SCAN", "program": "dft", "energy_above_hull_meV_per_atom": 35}, "notes_on_the_results": {"notes": ["By their coarse meshes of k-points, the list's energies can be several meV off.", "The magnetic order is undecided, since the lowest states are too close to rank with confidence. One of them has no moments, and the values are for another. DFT often gives a metal weak moments that the real one lacks, so this one's may not be real.", "This is the lowest state found from nine collinear starts. The list's distances and energies, per magnetic atom, are from rougher runs with fewer k-points, on the structure relaxed from parallel spins. With the full k-points, and relaxed only where that promised a gain, the best other state lies 0.6 meV per magnetic atom higher. The atoms that count as magnetic here are 53% of the Ni.", "Its states at the Fermi level have no value with spin–orbit coupling, since the ground state and the further runs with it and without it don't all have the same net moment, which may or may not be the coupling's doing."]}}